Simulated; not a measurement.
{"formula": "CuMg2InSe4", "space_group": "Cm", "property": "Seebeck coefficient against doping and temperature", "of": {"carriers": "electrons"}, "method": {"name": "Boltzmann equation at a constant relaxation time, on HSE06's bands with spin–orbit coupling, as our own script fitted them to its levels and r²SCAN's", "program": "The DFT code and BoltzTraP2 26.3.1", "known_error": "In our tests on 16 doped crystals with gaps under 1 eV in r²SCAN, it missed 66 measured coefficients by 20 μV/K in the median, and nine in ten by under 70."}, "notes": ["BoltzTraP2 interpolated the bands from 413 k-points that symmetry leaves distinct, and misses further points near the edges by about 1 meV.", "Each mass is that of one parabolic band with as many electrons and the same conductivity or Seebeck coefficient.", "The values without an axis are for grains of all orientations side by side. In so low a symmetry the axes are the conductivity's principal ones, which are found anew at each doping and temperature.", "While one sign of carrier conducts, the coefficient depends on how the relaxation time changes with energy, and not on its length. The second set of values has scattering in proportion to the density of states, which in doped crystals missed measurements by more, nearly always falling short, and sometimes had the wrong sign.", "The highest power factor is sought among the dopings of 10¹⁷ to 10²¹ per cm³ that give the coefficient the carriers' own sign, and leave the Fermi level within 0.5 eV of the gap.", "Doping only moves the Fermi level in the static crystal's bands, which is crude at 10²¹ per cm³. Phonon drag and polarons are left out, and whether the crystal can be so doped or so heated isn't calculated.", "The remaining notes are on the crystal's structure and ground state.", "r²SCAN+rVV10 puts Cu's and Ag's filled d levels too high, so such a compound's gap is typically 0.6 to 1.1 eV too narrow, and can close."], "caution": "Some of these results are doubtful; see the notes after them.", "structure": {"cell": {"a": 15.263, "b": 4.158, "c": 7.186, "beta": 118.16}, "sites": [["Cu", "2a", 0, 0, 0], ["Mg", "2a", 0.247, 0, 0.587], ["Mg", "2a", 0.743, 0, 0.0988], ["In", "2a", 0.4896, 0, 0.5177], ["Se", "2a", 0.1809, 0, 0.194], ["Se", "2a", 0.4372, 0, 0.809], ["Se", "2a", 0.6842, 0, 0.6994], ["Se", "2a", 0.9367, 0, 0.2609]], "relaxed_in": "r²SCAN+rVV10", "starting_structure": "a calculated one, made by putting other elements into a structure from the Materials Project or the Crystallography Open Database and relaxing it with the learned potential PET-OMat"}, "values": {"net_doping_per_cm3": [1e+18, 1e+19, 1e+20, 1e+21], "seebeck_coefficient_microvolt_per_K": {"300 K": [-253, -96, -28, null], "600 K": [-346, -166, -55, null], "900 K": [-404, -218, -83, null]}, "seebeck_coefficient_with_scattering_by_density_of_states_microvolt_per_K": {"300 K": [-200, -56, -6, null], "600 K": [-286, -111, -14, null], "900 K": [-339, -154, -25, null]}, "seebeck_coefficient_by_axis_microvolt_per_K": {"best conducting": {"300 K": [-253, -96, -28, null], "600 K": [-347, -167, -56, null], "900 K": [-406, -219, -85, null]}, "second": {"300 K": [-254, -97, -29, null], "600 K": [-349, -168, -59, null], "900 K": [-405, -221, -88, null]}, "third": {"300 K": [-250, -93, -23, null], "600 K": [-341, -160, -46, null], "900 K": [-396, -209, -69, null]}}, "conductivity_over_relaxation_time_1e18_per_ohm_m_s": {"300 K": [0.18, 1.6, 11, null], "600 K": [0.16, 1.5, 11, null], "900 K": [0.15, 1.4, 11, null]}, "conductivity_over_relaxation_time_by_axis_1e18_per_ohm_m_s": {"best conducting": {"300 K": [0.21, 1.9, 14, null], "600 K": [0.19, 1.8, 14, null], "900 K": [0.18, 1.7, 13, null]}, "second": {"300 K": [0.2, 1.9, 14, null], "600 K": [0.18, 1.7, 13, null], "900 K": [0.17, 1.6, 13, null]}, "third": {"300 K": [0.12, 1.1, 6.7, null], "600 K": [0.11, 1.0, 6.5, null], "900 K": [0.097, 0.91, 6.2, null]}}, "undoped_seebeck_coefficient_microvolt_per_K": {"600 K": -584, "900 K": -398}, "undoped_seebeck_coefficient_with_scattering_by_density_of_states_microvolt_per_K": {"600 K": -835, "900 K": -550}, "undoped_seebeck_coefficient_by_axis_microvolt_per_K": {"best conducting": {"600 K": -316, "900 K": -223}, "second": {"600 K": -778, "900 K": -536}, "third": {"600 K": -840, "900 K": -544}}, "undoped_conductivity_over_relaxation_time_1e18_per_ohm_m_s": {"600 K": 0.00028, "900 K": 0.014}, "undoped_conductivity_over_relaxation_time_by_axis_1e18_per_ohm_m_s": {"best conducting": {"600 K": 0.00038, "900 K": 0.018}, "second": {"600 K": 0.0003, "900 K": 0.015}, "third": {"600 K": 0.00017, "900 K": 0.008}}, "undoped_carriers_of_each_sign_per_cm3": {"600 K": 1500000000000000.0, "900 K": 7.9e+16}, "fermi_level_above_the_conduction_band_bottom_eV": {"300 K": [0.0, 0.1, 0.39, null], "600 K": [-0.07, 0.07, 0.38, null], "900 K": [-0.17, 0.03, 0.36, null]}, "conductivity_mass_in_electron_masses": {"300 K": [0.16, 0.17, 0.25, null], "600 K": [0.17, 0.18, 0.25, null], "900 K": [0.19, 0.2, 0.26, null]}, "seebeck_mass_in_electron_masses": {"300 K": [0.15, 0.16, 0.2, null], "600 K": [0.16, 0.16, 0.2, null], "900 K": [0.17, 0.17, 0.21, null]}, "highest_power_factor_over_relaxation_time_1e10_W_per_m_K2_s": {"300 K": 1.6, "600 K": 4.3, "900 K": 8.0}, "doping_at_that_power_factor_per_cm3": {"300 K": 5e+18, "600 K": 2e+19, "900 K": 4e+19}, "seebeck_coefficient_at_that_power_factor_microvolt_per_K": {"300 K": -132, "600 K": -134, "900 K": -130}, "gap_of_these_bands_eV": 1.02}, "ground_state": {"method": "r²SCAN+rVV10", "program": "dft", "energy_above_hull_meV_per_atom": 45, "magnetic_order": "none"}, "notes_on_the_results": {"notes": ["The bands are r²SCAN's, corrected by a fit to HSE06's own levels at 42 k-points. Near the edges the fit misses a point that is left out of it by about 4 meV, on average.", "The bands have a gap of 1.02 eV, against a gap of 0.26 eV in r²SCAN with spin–orbit coupling.", "Within 0.3 eV of their bottom, the conduction bands have minima at Γ (one valley).", "The undoped values hang on the gap, and the coefficient above all on the assumption that electrons and holes have the same relaxation time. At 600 and 900 K they hold only for a perfect crystal, since a real one's defects can outnumber so few carriers. At 600 K the coefficient can be tens of μV/K off, since the sums count no state over 18 kT from the Fermi level. At 300 K the gap is too wide for the sums to give them.", "A null Seebeck coefficient at one doping is where the Fermi level would lie over 0.5 eV beyond the gap, which wasn't calculated."]}, "run_times": {"this_property": ["r²SCAN single point, 2 runs (8 atoms): 10 s (48 k-points) and 22 s (192 k-points) on 4 vCPUs (Intel Xeon).", "r²SCAN single point with band energies, 2 runs (8 atoms, 135 k-points): 15 s (bands at 5 k-points) and 36 s (bands at 204 k-points) on 4 vCPUs.", "r²SCAN+SOC single point with band energies, 8 runs (8 atoms, 96 k-points): from 20 s (bands at 5 k-points) to 52 s (bands at 128 k-points) on 16 vCPUs (AMD EPYC), summing to 4.7 min.", "Gaussian-process model of a hybrid's correction to the bands, 3 runs: 2 to 3 s each on 4 vCPUs (AMD EPYC), summing to 7 s.", "HSE06+SOC single point with band energies, 2 runs (8 atoms, 30 k-points, light settings): 3.0 min (bands at 12 k-points) and 4.3 min (bands at 18 k-points) on 16 vCPUs (AMD EPYC).", "BoltzTraP2, band interpolation and Boltzmann transport (8 atoms, 8 bands, 413 irreducible k-points): 18 s on 4 vCPUs (AMD EPYC).", "BoltzTraP2, band interpolation and search for valleys (8 atoms, 8 bands, 413 irreducible k-points): 18 s on 4 vCPUs (AMD EPYC).", "Together these used 3.3 vCPU-hours."]}}